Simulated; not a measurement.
{"material": "amorphous Hf₀.₉Si₀.₁O₁.₄₅N₀.₃₆ on 4H-SiC", "family": "amorphous insulators on GaN and silicon carbide", "design": {"channel": "4H-SiC", "host": "Hf", "guest": "Si", "share": 0.1, "nitrogen": 0.2}, "what": "one cell of amorphous Hf₀.₉Si₀.₁O₁.₄₅N₀.₃₆", "formula": "Hf34N14O55Si4", "method": "Quenched from the melt with the learned potential PET-MAD, which also gave the vibrations, and relaxed with its cell in r²SCAN (our DFT code). The gap with vibrations is from one snapshot, so its difference from the gap at rest is noisy. A gap is at Γ. It passes over one filled level for every 20 anions, and up to as many empty ones that are spread over fewer than ten atoms. The optical permittivity is from r²SCAN in VASP.", "check_against_measurements": {"summary": "Barriers for holes were compared with 18 photoemission values from three groups, mostly of simple oxides on GaN. A change of insulator within one group's values was 0.63 eV off, against 1.03 eV for predicting no change, but among the metal oxides alone it was hardly better than predicting no change. Barriers for electrons failed the same check (1.6 eV off, no better than no change), and oxynitrides, the interface's own dipole and the other properties are unchecked.", "properties": {"barrier for holes": {"bar": "missed, with an error in a change of 0.63 eV, where 0.5 was allowed and predicting no change gives 1.03", "least_change_taken_as_resolved": "0.65 eV"}}, "failed": {"barrier for electrons": "an error in a change of 1.63 eV, against a bar of 0.50 and 1.60 for predicting no change"}}, "known_limit": "Against 12 measured cases on GaN and SiC, ten of this method's conduction edges were within about 0.8 eV, as often high as low. MgO's was about 3 eV too low, and that of an oxide of Al and Ti 1.5 eV too high. So a change in the barrier for electrons between insulators was no better than predicting none.", "caveats": ["By our own rule, a cell is partly crystallised if its cations' strongest Bragg peak is over half a perfect crystal's. Glassy ones have 0.15 to 0.4 of it, and some lie between.", "The hybrid's gaps of these glasses can miss those of real films by about 2 eV either way. Silica's is 9.9 eV against a measured 8.9 (Afanas'ev and Stesmans, 2000), and MgO's barriers on GaN are 2.3 eV for holes and 0.1 for electrons, against a measured 1.2 and 2.8 (Supardan and colleagues, 2019)."], "quench_ps": 13.8, "partly_crystallised": false, "density_g_cm3": 8.605, "optical_permittivity_zz": 4.445, "gap_ev": {"r2scan": 3.365, "hse06": 4.232, "dielectric_dependent_pbe0": 4.779, "dielectric_dependent_pbe0_with_vibrations": 4.856}, "cations": {"Hf": {"anions_around": 6.147, "median_bond_angstrom": 2.117}, "Si": {"anions_around": 4.0, "median_bond_angstrom": 1.649}}, "largest_force_left_ev_angstrom": 0.049, "structure_from_learned_potential": {"lattice_angstrom": [[11.175, 0.0, 0.0], [0.0, 11.175, 0.0], [0.0, 0.0, 11.175]], "sites_fractional": [["O", 0.8869, 0.2386, 0.0942], ["O", 0.7692, 0.2857, 0.4117], ["O", 0.3341, 0.7275, 0.9996], ["O", 0.0343, 0.1319, 0.6211], ["N", 0.562, 0.0957, 0.8041], ["O", 0.766, 0.2956, 0.6455], ["Si", 0.2497, 0.1363, 0.9201], ["Si", 0.2634, 0.8878, 0.541], ["Hf", 0.3168, 0.8817, 0.0913], ["O", 0.4181, 0.0241, 0.1115], ["Hf", 0.4516, 0.0433, 0.431], ["O", 0.8455, 0.8228, 0.9166], ["N", 0.256, 0.0117, 0.4446], ["Hf", 0.0746, 0.1969, 0.1719], ["Hf", 0.2124, 0.1343, 0.5853], ["O", 0.1431, 0.9114, 0.1291], ["Hf", 0.5195, 0.959, 0.6849], ["O", 0.3982, 0.1115, 0.6209], ["O", 0.8505, 0.8248, 0.1513], ["O", 0.0571, 0.6925, 0.0487], ["Hf", 0.4367, 0.6872, 0.8479], ["Hf", 0.3352, 0.6613, 0.3524], ["Hf", 0.7658, 0.928, 0.5322], ["O", 0.0012, 0.4237, 0.7634], ["N", 0.4846, 0.2038, 0.3428], ["N", 0.6804, 0.3982, 0.2004], ["Hf", 0.8794, 0.1987, 0.542], ["O", 0.3026, 0.8203, 0.2577], ["O", 0.8921, 0.5529, 0.1756], ["N", 0.8508, 0.0573, 0.4404], ["Hf", 0.6386, 0.4944, 0.8398], ["O", 0.755, 0.351, 0.9041], ["O", 0.1343, 0.2066, 0.9851], ["O", 0.7512, 0.5836, 0.4018], ["Hf", 0.5619, 0.0516, 0.9939], ["N", 0.4577, 0.603, 0.6863], ["Hf", 0.9864, 0.8497, 0.0246], ["N", 0.5994, 0.8786, 0.0468], ["O", 0.7393, 0.559, 0.9792], ["Hf", 0.2979, 0.5215, 0.6525], ["N", 0.9655, 0.3762, 0.5197], ["O", 0.2534, 0.6838, 0.7655], ["O", 0.9474, 0.0305, 0.0812], ["Hf", 0.6604, 0.2274, 0.273], ["Hf", 0.7221, 0.2046, 0.7968], ["Hf", 0.8582, 0.6945, 0.2891], ["Hf", 0.4281, 0.2346, 0.7694], ["O", 0.4981, 0.9204, 0.3213], ["O", 0.4075, 0.8777, 0.5613], ["O", 0.415, 0.8676, 0.8074], ["Hf", 0.6076, 0.5428, 0.2859], ["O", 0.6837, 0.6878, 0.195], ["Hf", 0.2245, 0.8535, 0.8086], ["Hf", 0.0307, 0.7193, 0.5051], ["O", 0.6392, 0.8245, 0.6409], ["O", 0.0554, 0.8969, 0.86], ["O", 0.12, 0.5456, 0.5907], ["O", 0.9305, 0.8572, 0.6085], ["N", 0.3805, 0.2048, 0.953], ["O", 0.7174, 0.0453, 0.2317], ["O", 0.5722, 0.3321, 0.7879], ["O", 0.7381, 0.1006, 0.9623], ["Hf", 0.5863, 0.6609, 0.5822], ["Hf", 0.116, 0.3724, 0.8903], ["O", 0.6026, 0.0267, 0.532], ["O", 0.0192, 0.5908, 0.3732], ["O", 0.9036, 0.5884, 0.598], ["O", 0.5794, 0.1912, 0.1086], ["Si", 0.8761, 0.1265, 0.9982], ["O", 0.8102, 0.0632, 0.6799], ["Hf", 0.8118, 0.4188, 0.07], ["Hf", 0.4008, 0.2145, 0.148], ["O", 0.2536, 0.4181, 0.7862], ["O", 0.574, 0.4366, 0.4419], ["Si", 0.9935, 0.4789, 0.632], ["O", 0.506, 0.6675, 0.4241], ["N", 0.9952, 0.8244, 0.3507], ["O", 0.4567, 0.6178, 0.2119], ["O", 0.6162, 0.6929, 0.8513], ["Hf", 0.637, 0.8748, 0.2324], ["O", 0.2556, 0.9911, 0.9366], ["N", 0.2074, 0.7663, 0.4707], ["Hf", 0.3601, 0.5305, 0.0865], ["O", 0.4757, 0.5263, 0.9404], ["Hf", 0.411, 0.3546, 0.4471], ["O", 0.394, 0.388, 0.184], ["O", 0.2168, 0.2753, 0.4728], ["O", 0.9294, 0.1372, 0.8623], ["O", 0.0435, 0.0687, 0.2926], ["O", 0.3979, 0.3538, 0.6213], ["Hf", 0.7681, 0.4418, 0.5156], ["Hf", 0.715, 0.7439, 0.9982], ["Hf", 0.1524, 0.9122, 0.3153], ["Hf", 0.1182, 0.4294, 0.4129], ["O", 0.9906, 0.4278, 0.0096], ["Hf", 0.8817, 0.9761, 0.2866], ["N", 0.1811, 0.9403, 0.6599], ["O", 0.24, 0.1632, 0.1999], ["O", 0.0776, 0.3621, 0.249], ["O", 0.2046, 0.4733, 0.0136], ["O", 0.2283, 0.5826, 0.2194], ["O", 0.2296, 0.1739, 0.7767], ["Hf", 0.0716, 0.5402, 0.132], ["O", 0.6875, 0.527, 0.6599], ["Hf", 0.9773, 0.9923, 0.7243], ["N", 0.299, 0.5014, 0.4468], ["N", 0.7578, 0.8387, 0.3747]]}, "structure_after_r2scan": {"lattice_angstrom": [[11.543, 0.225, 0.05], [0.225, 10.952, -0.085], [0.05, -0.085, 11.083]], "sites_fractional": [["O", 0.8973, 0.2413, 0.0877], ["O", 0.7819, 0.302, 0.4076], ["O", 0.3292, 0.7357, 0.999], ["O", 0.0321, 0.1236, 0.6177], ["N", 0.562, 0.0982, 0.8073], ["O", 0.7702, 0.303, 0.6434], ["Si", 0.2453, 0.1388, 0.9212], ["Si", 0.2608, 0.8866, 0.5424], ["Hf", 0.3046, 0.8903, 0.0924], ["O", 0.4225, 0.0155, 0.0959], ["Hf", 0.4446, 0.0305, 0.4324], ["O", 0.8493, 0.8316, 0.9107], ["N", 0.2529, 0.0134, 0.4494], ["Hf", 0.0743, 0.1955, 0.1742], ["Hf", 0.2055, 0.1365, 0.5915], ["O", 0.1312, 0.913, 0.1303], ["Hf", 0.5088, 0.9637, 0.6922], ["O", 0.3851, 0.1112, 0.6395], ["O", 0.8525, 0.8146, 0.1491], ["O", 0.0529, 0.6884, 0.0506], ["Hf", 0.4414, 0.6865, 0.8532], ["Hf", 0.3345, 0.6629, 0.3479], ["Hf", 0.7584, 0.9314, 0.5393], ["O", 0.023, 0.4281, 0.7683], ["N", 0.4626, 0.1863, 0.3385], ["N", 0.6875, 0.4035, 0.1833], ["Hf", 0.8823, 0.1978, 0.5425], ["O", 0.2959, 0.8283, 0.2589], ["O", 0.8983, 0.5476, 0.1751], ["N", 0.8355, 0.0598, 0.4449], ["Hf", 0.6429, 0.4976, 0.8367], ["O", 0.7573, 0.3518, 0.894], ["O", 0.1342, 0.2088, 0.9948], ["O", 0.744, 0.5812, 0.4032], ["Hf", 0.5708, 0.0587, 0.9954], ["N", 0.4654, 0.5996, 0.6887], ["Hf", 0.9855, 0.849, 0.0231], ["N", 0.6182, 0.8888, 0.046], ["O", 0.7535, 0.5626, 0.967], ["Hf", 0.3095, 0.5224, 0.6476], ["N", 0.9766, 0.3765, 0.5271], ["O", 0.2642, 0.6747, 0.7655], ["O", 0.9291, 0.0236, 0.0951], ["Hf", 0.6485, 0.2542, 0.2815], ["Hf", 0.7113, 0.2066, 0.7893], ["Hf", 0.8584, 0.6927, 0.2913], ["Hf", 0.42, 0.2527, 0.7703], ["O", 0.496, 0.9066, 0.3182], ["O", 0.4018, 0.8705, 0.5618], ["O", 0.412, 0.8685, 0.8104], ["Hf", 0.6096, 0.5483, 0.278], ["O", 0.6853, 0.6911, 0.1923], ["Hf", 0.2262, 0.8464, 0.8121], ["Hf", 0.0319, 0.7265, 0.5055], ["O", 0.6339, 0.8282, 0.6444], ["O", 0.0598, 0.8735, 0.8569], ["O", 0.126, 0.5484, 0.5936], ["O", 0.9276, 0.8565, 0.6079], ["N", 0.3686, 0.2102, 0.9518], ["O", 0.7115, 0.0527, 0.2386], ["O", 0.5684, 0.337, 0.7853], ["O", 0.7422, 0.1153, 0.9582], ["Hf", 0.584, 0.6646, 0.5822], ["Hf", 0.1354, 0.3692, 0.8885], ["O", 0.5902, 0.0277, 0.5353], ["O", 0.0133, 0.5904, 0.3756], ["O", 0.9113, 0.5912, 0.6065], ["O", 0.5662, 0.1982, 0.1174], ["Si", 0.8765, 0.1225, 0.9998], ["O", 0.8138, 0.0691, 0.685], ["Hf", 0.8235, 0.4217, 0.0605], ["Hf", 0.3913, 0.1984, 0.1572], ["O", 0.281, 0.4064, 0.7809], ["O", 0.5618, 0.4007, 0.3852], ["Si", 0.0069, 0.4827, 0.6377], ["O", 0.5029, 0.6492, 0.4254], ["N", 0.9924, 0.8288, 0.3511], ["O", 0.4552, 0.6137, 0.2073], ["O", 0.6141, 0.6946, 0.8567], ["Hf", 0.6405, 0.8817, 0.2333], ["O", 0.2448, 0.9922, 0.937], ["N", 0.2022, 0.768, 0.4683], ["Hf", 0.3602, 0.5216, 0.0877], ["O", 0.4806, 0.5255, 0.9469], ["Hf", 0.402, 0.3492, 0.4279], ["O", 0.3744, 0.3778, 0.1922], ["O", 0.2161, 0.2787, 0.479], ["O", 0.948, 0.1068, 0.874], ["O", 0.0306, 0.0773, 0.302], ["O", 0.4126, 0.3562, 0.6037], ["Hf", 0.7974, 0.4526, 0.5218], ["Hf", 0.7271, 0.7499, 0.9939], ["Hf", 0.1437, 0.9194, 0.3176], ["Hf", 0.1228, 0.4327, 0.4169], ["O", 0.0041, 0.4232, 0.007], ["Hf", 0.8754, 0.9805, 0.2885], ["N", 0.1807, 0.9375, 0.6654], ["O", 0.2336, 0.1327, 0.1972], ["O", 0.089, 0.3616, 0.2502], ["O", 0.2106, 0.4795, 0.0069], ["O", 0.2298, 0.5871, 0.2167], ["O", 0.2077, 0.1859, 0.784], ["Hf", 0.076, 0.5356, 0.1314], ["O", 0.6911, 0.5338, 0.6553], ["Hf", 0.9804, 0.9859, 0.7294], ["N", 0.2937, 0.5062, 0.4436], ["N", 0.7575, 0.8394, 0.3784]]}, "run_times": ["r²SCAN and HSE06 on the channel's crystal in our DFT code (8 atoms): 8 s on 16 vCPUs (Intel Xeon).", "melt, quench and vibrations of the glass with PET-MAD, 6 runs (107 atoms): 871 to 2,624 s each on 4 vCPUs (AMD EPYC, Intel Xeon).", "r²SCAN relaxation of the glass in our DFT code, 6 runs (107 atoms): 244 to 1,054 s each on 16 vCPUs (AMD EPYC, Intel Xeon).", "levels of the glass in our DFT code, once with HSE06 and twice with dielectric-dependent PBE0, 6 runs (107 atoms): 476 to 722 s each on 16 vCPUs (AMD EPYC, Intel Xeon).", "melt and quench of the insulator on the channel with PET-MAD, 10 runs (272 atoms): 1,197 to 1,606 s each on 16 vCPUs (AMD EPYC).", "r²SCAN relaxation of the stack in our DFT code, 10 runs (368 atoms): 251 to 639 s each on 16 vCPUs (Intel Xeon)."]}